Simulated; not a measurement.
{"formula": "ZrAl2", "space_group": "P6_3/mmc", "property": "surface energy and work function", "of": {"face": "(1 0 -1 1)", "termination": "half a plane of Al, with 2 Al at 0.32 Å beneath it as cut"}, "method": {"name": "r²SCAN on a slab", "program": "dft", "known_error": "In our r²SCAN tests, work functions were 0.2 eV too low on average and up to 0.7 (37 faces of 16 crystals), and five elements' mean surface energies within 21% of measurement; compounds' are untested."}, "notes": ["The surface stress is rough: in our test on one face of a metal, it went from 0.8 to 1.9 N/m with the mesh and the thickness.", "The cut leaves half of one plane on each side, and a face that ends in a whole plane can have very different values.", "The cut breaks 36.5 Zr–Al (3.10 to 3.12 Å), 13.4 Al–Al (2.58 to 2.68 Å) and 5.8 Zr–Zr (3.25 Å) bonds per nm², for the two new faces together.", "The slab is bare and stoichiometric. A learned potential (PET-OMat) chose its cut and starting positions, from which r²SCAN relaxed it. A reconstruction may have been missed, and no other thickness was tried."], "caution": "The crystal's structure or ground state is in some doubt; see the notes after the results.", "structure": {"cell": {"a": 5.283, "c": 8.728}, "sites": [["Zr", "4f", "1/3", "2/3", 0.0646], ["Al", "2a", 0, 0, 0], ["Al", "6h", 0.8292, 0.6584, 0.25]], "relaxed_in": "r²SCAN", "starting_structure": "a calculated one from the Materials Project", "slab": {"atoms": 72, "thickness_A": 12.2, "surface_cell": {"a": 5.28, "b": 19.71, "gamma": 90.0}}}, "values": {"surface_energy_J_per_m2": 1.89, "work_function_eV": 4.07, "tensile_surface_stress_averaged_over_directions_N_per_m": 2.3, "outer_atoms_move_out_from_slab_middle_A": {"Al": -0.24}}, "ground_state": {"method": "r²SCAN", "program": "dft", "energy_above_hull_meV_per_atom": 0, "magnetic_order": "none"}, "notes_on_the_results": {"notes": ["Another cut of this face gives 1.83 J/m², as the mean of its two sides.", "Another cut of this face gives 1.82 J/m², as the mean of its two sides.", "The remaining notes are on the crystal's structure and ground state.", "Learned potentials relaxed some other structures of this formula and put them higher, and DFT didn't calculate them, so one may still be lower."]}, "run_times": {"this_property": ["The learned potential PET-OMat, first guess at the structure, which DFT may not use (12 atoms): 9 s on 4 vCPUs (AMD EPYC).", "The learned potential PET-OMat, screening and relaxations of candidate slabs, 3 runs (at most 112 atoms): from 57 s (1 face) to 2.6 min (12 faces) on 16 vCPUs (AMD EPYC), summing to 4.7 min.", "r²SCAN relaxation in a fixed cell, 2 runs (cell with vacuum, 5 steps): 51 s (24 atoms, 49 k-points) and 62 s (36 atoms, 35 k-points) on 4 vCPUs.", "r²SCAN relaxation in a fixed cell, 2 runs (cell with vacuum, 5 steps): 60 s (72 atoms, 14 k-points) and 61 s (36 atoms, 28 k-points) on 16 vCPUs (AMD EPYC).", "r²SCAN relaxation in a fixed cell (72 atoms, 16 k-points, cell with vacuum, 5 steps): 7 s on one H100 GPU.", "r²SCAN single point, 6 runs: from 28 s (36 atoms, 77 k-points, cell with vacuum) to 3.3 min (72 atoms, 36 k-points, cell with vacuum) on 16 vCPUs, summing to 7.6 min.", "r²SCAN single point, 4 runs: from 10 s (12 atoms, 968 k-points) to 4.7 min (24 atoms, 576 k-points) on 4 vCPUs, summing to 6.5 min.", "Together these used 4.4 vCPU-hours and 7 s of an H100.", "These runs were for 5 cuts of its faces together."]}}